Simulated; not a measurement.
{"formula": "NaLi2AlF6", "space_group": "R3", "property": "relaxed structure and formation energy", "method": {"name": "r²SCAN", "program": "dft", "known_error": "On oxides and halides in our tests, it missed measured formation enthalpies by 0.07 eV per atom and volumes by 1% on average. Its competing phases and elements may have used any of our builds. Put on one zero, their energies agreed within 0.13 meV per atom in nine of ten, but about one magnetic run in fifty ended in another state."}, "notes": ["A learned potential took the relaxation's first steps, and DFT finished it. No distortion of lower symmetry was looked for, except any that an order of spins or orbitals brings, so the crystal may be unstable against one.", "The hull is built from a list of measured and predicted phases of these elements, in the same method. Most of those were relaxed by a learned potential and then loosely by DFT, which in a few left the potential's cell as it was.", "A label such as Li1 counts that element's sites, in the structure's order.", "The formation energy is relative to bcc Na, bcc Li, fcc Al and F₂ molecules.", "The gap of a halide in r²SCAN is typically 25 to 35% too narrow, by our tests."], "structure": {"cell": {"a": 5.047, "c": 13.905}, "sites": [["Na", "3a", 0, 0, 0], ["Li", "3a", 0, 0, 0.207], ["Li", "3a", 0, 0, 0.7169], ["Al", "3a", 0, 0, 0.5111], ["F", "9b", 0.0316, 0.3629, 0.1081], ["F", "9b", 0.0641, 0.6932, 0.2585]], "relaxed_in": "r²SCAN", "before_relaxation": {"source": "a calculated one from the Alexandria database", "space_group": "R3", "cell": {"a": 5.155, "c": 14.125}, "sites": [["Na", "3a", 0, 0, 0], ["Li", "3a", 0, 0, 0.2089], ["Li", "3a", 0, 0, 0.7185], ["Al", "3a", 0, 0, 0.5123], ["F", "9b", 0.0343, 0.3653, 0.1095], ["F", "9b", 0.0657, 0.692, 0.2594]]}}, "values": {"formation_energy_eV_per_atom": -3.436, "energy_above_hull_meV_per_atom": 25, "cohesive_energy_eV_per_atom": 4.75, "band_gap_eV": 8.81, "gap_is_direct": false, "least_direct_gap_eV": 8.94, "density_g_per_cm3": 2.89, "volume_Å3_per_atom": 10.22, "magnetic_order": "none", "dimensions_of_bonding": 3, "is_polar": true, "nearest_neighbours_Å": {"Al–F": 1.81, "Li–F": 1.88, "Na–F": 2.18}, "neighbours": {"Na": "6 F (3 at 2.18 and 3 at 2.31 Å) [NaF₆ octahedron, angles 82 to 99°]", "Li1": "6 F (3 at 1.88 and 3 at 2.23 Å) [LiF₆ octahedron, uneven bonds, angles 74 to 106°]", "Li2": "6 F (3 at 1.95 and 3 at 2.25 Å) [LiF₆ octahedron, uneven bonds, angles 67 to 104°]", "Al": "6 F (3 at 1.81 and 3 at 1.82 Å) [AlF₆ octahedron, angles 86 to 94°]", "F1": "1 Al at 1.81 Å, 2 Li at 1.95 and 2.23 Å and 1 Na at 2.31 Å", "F2": "1 Al at 1.82 Å, 2 Li at 1.88 and 2.25 Å and 1 Na at 2.18 Å"}, "shortest_distances_of_other_pairs_Å": {"Li–Al": 2.86, "Na–Li": 2.88, "Na–Al": 3.63, "Li–Li": 3.64}, "lowest_mixture_of_other_formulas": [{"formula": "Na3Li3Al2F12", "space_group": "Ia-3d", "share_of_atoms": 0.667, "formation_energy_eV_per_atom": -3.454, "structure_is_from": "the Materials Project"}, {"formula": "Li3AlF6", "space_group": "C2/c", "share_of_atoms": 0.333, "formation_energy_eV_per_atom": -3.476, "structure_is_from": "the Materials Project"}], "energy_above_that_mixture_meV_per_atom": 25}, "notes_on_the_results": {"notes": ["Through its 6 F, Na shares a face with 1 Li, edges with 3 Li, and corners with 3 Li and 6 Al. Through its 6 F, Li1 shares a face with 1 Na, edges with 3 Al, and corners with 3 Na and 6 Li (Li–F–Li 121 to 135°). Through its 6 F, Li2 shares a face with 1 Al, edges with 3 Na, and corners with 6 Li (Li–F–Li 121 to 135°) and 3 Al. Through its 6 F, Al shares a face with 1 Li, edges with 3 Li, and corners with 6 Na and 3 Li.", "Another structure of this formula, one from the Materials Project in space group Fm-3m, lies 229 meV per atom above the crystal.", "No moments survive from a start with parallel spins.", "The band gap is indirect, from the zone-boundary point k = (0, 0.5, 1) to Γ. The least direct gap lies at a point near k = (0.02, 0.01, 0.01). Here k is in the reciprocal axes of the conventional cell."]}, "run_times": {"relaxation_and_ground_state": ["The learned potential PET-MAD, first guess at the structure, which DFT may not use (10 atoms): 15 s on 4 vCPUs (Intel Xeon).", "r²SCAN single point, 2 runs (10 atoms): 6 s (98 k-points, spin-polarised) and 10 s (432 k-points) on 4 vCPUs (Intel Xeon).", "r²SCAN relaxation (10 atoms, 98 k-points, 4 steps): 7 s on 4 vCPUs (Intel Xeon).", "r²SCAN single point with band energies, 5 runs (10 atoms, 98 k-points): from 4 s (bands at 10 k-points) to 10 s (bands at 90 k-points) on 4 vCPUs (Intel Xeon), summing to 30 s.", "Together these used 4.5 vCPU-minutes."]}}